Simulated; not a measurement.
{"formula": "NaF", "space_group": "Fm-3m", "property": "the elastic constants, and the bulk, shear and Young's moduli", "method": {"name": "small strains, starting from the crystal as relaxed in r²SCAN+rVV10", "program": "our DFT code", "run_in": "r²SCAN+rVV10", "as_run": ["Our DFT code strained the relaxed crystal, in r²SCAN+rVV10."], "in_general": "The cell is strained slightly along each independent direction, its atoms are relaxed, and the elastic constants are read from the stresses, in the ground state's own method and magnetic order. The moduli are Hill's means for a dense polycrystal at 0 K. They say how a perfect crystal gives at first, and nothing of when it yields or breaks. Our DFT code, VASP or ABINIT gives the forces and stresses, and our own scripts fit the constants to them. Outside our DFT code they also relax the atoms, and they correct VASP's stress for its cutoff."}, "notes": ["Our DFT code strained the relaxed crystal, in r²SCAN+rVV10."], "structure": {"cell": {"a": 4.571}, "sites": [["Na", "4a", 0, 0, 0], ["F", "4b", 0.5, 0.5, 0.5]], "relaxed_in": "r²SCAN+rVV10", "starting_structure": "a measured one from the Crystallography Open Database"}, "values": {"bulk_modulus_in_GPa": 57, "shear_modulus_in_GPa": 37, "Young's_modulus_in_GPa": 91}, "notes_on_the_results": {"notes": ["Elastic constants in GPa (atoms relaxed under strains of about 1%): C₁₁ = 127, C₁₂ = 22.0, C₄₄ = 28.8.", "A polycrystal, by Hill's mean: bulk modulus 57.0 GPa, shear modulus 36.8 GPa, Young's modulus 90.8 GPa, Poisson's ratio 0.23."]}, "run_times": {"this_calculation": ["Our DFT code, r²SCAN+rVV10 relaxation in a fixed cell for the elastic constants, 2 runs (2 atoms, 9×9×9 k-mesh, 1 step): 10 s each on 4 vCPUs (Intel Xeon)."]}}